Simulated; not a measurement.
{"material": "Ag on AlGaN₂(10-10)", "family": "contacts to nitride semiconductors", "design": {"semiconductor": "AlGaN2", "face": "(10-10)", "contact": "Ag"}, "name": "Ag on AlGaN₂(10-10)", "semiconductor": "AlGaN2", "semiconductor_face": "(10-10)", "contact": "Ag", "contact_structure": "fcc", "contact_space_group": "Fm-3m", "spin": "none, so any magnetic order is left out", "terminating_element": null, "segregated_element": null, "method": "Periodic cells of alternating semiconductor and contact, each with two interfaces and its own orientation of the contact, which takes the strain. The learned potential PET-MAD chose each cell's endings and arrangement. Our DFT code then relaxed all but the semiconductor's middle in r²SCAN (PAW, 480 eV). A barrier joins r²SCAN's Fermi level to the bulk's HSE06 band edges through the electrostatic potential in that middle, with spin–orbit coupling in the valence edge. It is the named face's, and the interface energy is the mean of that face's and the opposite one's. The interface energy is against the bulk semiconductor and the strained contact, whose strain energy is the learned potential's, at the chemical potentials given, which are in the middle of any range that is left free, and against the pure element for any added atoms. That with no reservoir has each cell at the potentials that favour it least, of those that the two crystals allow with the difference between the two mixed elements held as given. A relaxation has settled once its forces are under 0.12 eV/Å and the next step promises under 0.03 eV, or once they are under 0.35 eV/Å and two steps have gained under 0.03 eV.", "check_against_measurements": {"summary": "This method failed its comparison with measurements on such contacts. Against published electron barriers of 13 contacts on GaN and AlN, it was 1.16 eV off (root mean square), though studies of n-type and p-type layers differ by more than that among themselves. Within one study, the difference between two contacts was 1.00 eV off, which is worse than the 0.42 eV of predicting none. AlGaN₂, BN, most compounds and interface energies are unchecked. That comparison came before the search was made to favour stoichiometric faces, and a rerun of most of its cases was still worse than predicting none. The calculated gaps of GaN and AlN are 3.15 and 5.61 eV, against a measured 3.43 (Liu et al., MRS Proceedings) and 6.02 (Physical Review B 82, 075208, 2010). So these values are this method's, and aren't known to be a real contact's.", "properties": {}}, "notes": ["this face is nonpolar, but the ordered crystal's two sides differ, so the barrier is one side's, and is rough, as the potential's slope in the semiconductor's middle is followed in a straight line to the face", "every interface is clean and at 0 K; the search lets the outer 3 to 4 Å of each crystal mix, which for a reactive metal can take up most or all of the contact, as that may be only 11 Å thick", "the search is short and can miss the lowest arrangement, and the barriers have no image lowering or band bending", "the k-mesh is shifted to leave out the zone's centre, so states at a band's very edge aren't sampled; a negative barrier means that the Fermi level lies in the band, and its size is rough", "VASP supplied the band edges' small steps from the k-mesh to the true extrema, and the spin–orbit shift", "the two mixed elements' chemical potentials differ as the energies of formation of AlN and GaN do, or as nearly as the contact allows", "in choosing the cells, any more or less N than a stoichiometric face has was priced at whichever end of the semiconductor's range of chemical potentials favours it least", "AlGaN₂ is an ordered crystal, which stands for the alloy with equal parts"], "electron_barrier_eV": 2.21, "hole_barrier_eV": 1.97, "hse06_band_gap_eV": 4.18, "interface_energy_J_per_m2": 2.15, "interface_energy_with_no_reservoir_J_per_m2": 2.15, "values_are": "means over the cells", "cells_without_a_result": 0, "barrier_standard_error_eV": 0.19, "barrier_standard_error_is": "from the 0.27 eV by which such a contact's cells usually scatter", "chemical_potentials_against_the_elements_eV": {"Al": -2.6, "Ga": -0.65, "N": -0.65, "Ag": 0.0}, "cells": [{"contact_face": "(311)", "contact_strains_percent": [-3.1, -5.3], "area_angstrom2": 64.1, "formula": "Ag49Al36Ga36N72", "electron_barrier_eV": 2.15, "hole_barrier_eV": 2.03, "interface_energy_J_per_m2": 2.15, "rough_electron_barrier_at_the_opposite_face_eV": 2.1, "k_mesh": [4, 4, 1], "largest_force_eV_per_angstrom": 0.107, "relaxation_settled": true, "thickest_mixed_layer_angstrom": 0.0, "contact_atoms": 49, "contact_atoms_over_3.6_angstrom_from_the_semiconductors": 35, "structure_from_the_learned_potential": {"lattice_angstrom": [[-6.291, 0.0, 0.0], [-3.145, -10.195, 0.0], [-2.632, -1.835, 38.298]], "species": ["Ag", "Ag", "Ag", "Ag", "Ag", "Ag", "Ag", "Ag", "Ag", "Ag", "Ag", "Ag", "Ag", "Ag", "Ag", "N", "N", "Al", "N", "N", "Al", "Al", "Al", "Ga", "Ga", "Ga", "N", "N", "Ga", "N", "N", "N", "N", "N", "Al", "Al", "N", "Al", "Al", "N", "N", "N", "N", "Ga", "Ga", "Ga", "Ga", "Al", "N", "Al", "N", "Al", "N", "Al", "N", "Ga", "N", "Ga", "N", "Ga", "N", "Ga", "N", "Al", "N", "Al", "N", "Al", "N", "Al", "N", "Ga", "N", "Ga", "N", "Ga", "N", "Ga", "N", "Al", "N", "Al", "N", "Al", "N", "Al", "N", "Ga", "N", "Ga", "N", "Ga", "N", "Ga", "N", "Al", "N", "Al", "N", "Al", "N", "Al", "N", "Ga", "N", "Ga", "N", "Ga", "N", "Ga", "N", "Al", "N", "Al", "N", "Al", "N", "Al", "N", "Ga", "N", "Ga", "N", "Ga", "N", "Ga", "N", "Al", "Al", "Al", "Al", "N", "N", "N", "N", "N", "N", "N", "Ga", "N", "Ga", "Ga", "Ga", "Al", "Al", "Al", "N", "Al", "N", "N", "N", "N", "Ga", "N", "Ga", "N", "N", "Ga", "Ga", "Ag", "Ag", "Ag", "Ag", "Ag", "Ag", "Ag", "Ag", "Ag", "Ag", "Ag", "Ag", "Ag", "Ag", "Ag", "Ag", "Ag", "Ag", "Ag", "Ag", "Ag", "Ag", "Ag", "Ag", "Ag", "Ag", "Ag", "Ag", "Ag", "Ag", "Ag", "Ag", "Ag", "Ag"], "cartesian_positions_angstrom": [[-3.233, -0.294, -16.008], [-8.311, -8.42, -15.981], [-3.875, -6.402, -15.972], [-5.769, -4.366, -15.949], [-1.404, -2.366, -15.914], [-5.118, -1.922, -14.744], [-5.766, -8.068, -14.71], [-7.639, -5.947, -14.608], [-3.886, -10.094, -14.606], [-3.243, -4.013, -14.519], [-7.651, -9.665, -13.499], [-5.152, -5.665, -13.444], [-2.647, -1.521, -13.445], [-3.22, -7.671, -13.416], [-6.871, -3.437, -13.256], [-6.321, -1.936, -11.419], [-6.267, -6.962, -11.359], [-6.288, -0.088, -11.323], [-3.144, -6.954, -11.326], [-3.142, -1.877, -11.287], [-3.16, -5.14, -11.188], [-3.151, -0.057, -11.155], [-6.309, -5.161, -11.137], [-7.841, -7.63, -10.521], [-4.746, -2.536, -10.515], [-4.723, -7.639, -10.493], [-4.693, -9.605, -10.471], [-7.89, -9.598, -10.443], [-1.568, -2.53, -10.448], [-1.598, -4.49, -10.415], [-4.72, -4.489, -10.406], [-4.728, -1.89, -8.654], [-7.86, -6.993, -8.653], [-4.713, -6.993, -8.638], [-1.558, 0.005, -8.6], [-4.729, -0.004, -8.592], [-1.569, -1.883, -8.622], [-4.715, -5.105, -8.569], [-7.873, -5.109, -8.569], [-6.289, -9.614, -7.733], [-6.295, -4.517, -7.712], [-3.145, -9.61, -7.714], [-3.148, -4.511, -7.705], [-3.154, -2.54, -7.727], [-6.29, -7.644, -7.729], [-3.14, -7.645, -7.727], [-6.288, -2.547, -7.718], [-3.145, -5.092, -5.884], [-3.144, -6.985, -5.909], [-6.291, -5.093, -5.887], [-6.291, -6.987, -5.91], [-3.145, -10.187, -5.89], [-6.29, -1.886, -5.905], [-6.29, -10.187, -5.897], [-3.148, -1.886, -5.91], [-4.718, -7.645, -4.994], [-4.718, -9.611, -4.994], [-7.864, -7.645, -4.994], [-7.864, -9.611, -4.994], [-1.573, -2.548, -4.994], [-1.573, -4.514, -4.994], [-4.718, -2.548, -4.994], [-4.718, -4.514, -4.994], [-1.573, -5.086, -3.178], [-7.864, -6.978, -3.178], [-4.718, -5.086, -3.178], [-4.718, -6.978, -3.178], [-7.864, -10.184, -3.178], [-4.718, -1.881, -3.178], [-4.718, -10.184, -3.178], [-1.573, -1.881, -3.178], [-3.145, -7.645, -2.27], [-3.145, -9.611, -2.27], [-6.291, -7.645, -2.27], [-6.291, -9.611, -2.27], [-6.291, -2.548, -2.27], [-6.291, -4.514, -2.27], [-3.145, -2.548, -2.27], [-3.145, -4.514, -2.27], [-6.291, -5.086, -0.454], [-6.291, -6.978, -0.454], [-3.145, -5.086, -0.454], [-3.145, -6.978, -0.454], [-6.291, -10.184, -0.454], [-3.145, -1.881, -0.454], [-3.145, -10.184, -0.454], [-6.291, -1.881, -0.454], [-7.864, -7.645, 0.454], [-7.864, -9.611, 0.454], [-4.718, -7.645, 0.454], [-4.718, -9.611, 0.454], [-4.718, -2.548, 0.454], [-4.718, -4.514, 0.454], [-1.573, -2.548, 0.454], [-1.573, -4.514, 0.454], [-4.718, -5.086, 2.27], [-4.718, -6.978, 2.27], [-1.573, -5.086, 2.27], [-7.864, -6.978, 2.27], [-4.718, -10.184, 2.27], [-1.573, -1.881, 2.27], [-7.864, -10.184, 2.27], [-4.718, -1.881, 2.27], [-6.291, -7.645, 3.178], [-6.291, -9.611, 3.178], [-3.145, -7.645, 3.178], [-3.145, -9.611, 3.178], [-3.145, -2.548, 3.178], [-3.145, -4.514, 3.178], [-6.291, -2.548, 3.178], [-6.291, -4.514, 3.178], [-3.145, -5.086, 4.994], [-3.145, -6.978, 4.994], [-6.291, -5.086, 4.994], [-6.291, -6.978, 4.994], [-3.145, -10.184, 4.994], [-6.291, -1.881, 4.994], [-6.291, -10.184, 4.994], [-3.145, -1.881, 4.994], [-4.718, -7.646, 5.891], [-4.717, -9.608, 5.898], [-7.863, -7.644, 5.9], [-7.866, -9.607, 5.903], [-1.571, -2.548, 5.896], [-1.573, -4.512, 5.9], [-4.719, -2.545, 5.894], [-4.719, -4.507, 5.899], [-1.568, 0.014, 7.705], [-7.863, -5.083, 7.708], [-4.719, -5.079, 7.707], [-4.722, 0.023, 7.714], [-4.717, -6.973, 7.717], [-4.719, -1.875, 7.727], [-1.568, -1.882, 7.73], [-7.863, -6.981, 7.741], [-6.283, -9.602, 8.593], [-3.144, -4.512, 8.604], [-6.295, -4.511, 8.608], [-3.148, -2.56, 8.595], [-3.154, -9.614, 8.623], [-3.16, -7.661, 8.604], [-6.273, -7.648, 8.612], [-6.284, -2.554, 8.615], [-3.14, 0.041, 10.411], [-6.295, -5.068, 10.44], [-3.146, -5.066, 10.437], [-3.147, -1.849, 10.449], [-0.011, 0.031, 10.474], [-3.186, -6.957, 10.463], [-6.253, -6.955, 10.482], [-6.282, -1.858, 10.492], [-7.855, -9.553, 11.19], [-7.863, -7.669, 11.179], [-4.719, -4.438, 11.197], [-1.578, -2.606, 11.24], [-1.578, -4.488, 11.26], [-4.736, -9.614, 11.31], [-4.702, -2.566, 11.291], [-4.722, -7.719, 11.387], [-2.118, -0.845, 13.168], [-4.906, -4.968, 13.304], [-7.414, -9.119, 13.363], [-2.835, -6.791, 13.39], [-1.541, -4.038, 13.567], [-3.987, -2.574, 14.288], [-4.693, -8.608, 14.427], [-5.995, -0.707, 14.522], [-6.655, -6.619, 14.539], [-3.444, -0.114, 15.758], [-1.621, -2.219, 15.745], [-5.963, -4.112, 15.746], [-4.074, -6.134, 15.782], [-8.517, -8.286, 15.831], [-7.84, -5.765, 17.052], [-4.094, -9.924, 17.066], [-3.454, -3.759, 17.086], [-5.956, -7.851, 17.096], [-5.325, -1.73, 17.11], [-7.209, -3.353, 18.39], [-3.419, -7.426, 18.361], [-2.805, -1.322, 18.392], [-5.319, -5.393, 18.388], [-7.842, -9.478, 18.406], [-6.568, -0.909, 19.725], [-2.784, -4.99, 19.712], [-5.287, -9.054, 19.683], [-4.675, -2.958, 19.713], [-7.187, -7.025, 19.704], [-2.764, -8.64, 21.02], [-2.154, -2.546, 21.018], [-4.648, -6.616, 21.002], [-4.012, -0.488, 20.985], [-6.538, -4.594, 21.016]]}, "structure_relaxed_in_r2scan": {"lattice_angstrom": [[-6.291, 0.0, 0.0], [-3.145, -10.195, 0.0], [-2.606, -1.784, 38.412]], "species": ["Ag", "Ag", "Ag", "Ag", "Ag", "Ag", "Ag", "Ag", "Ag", "Ag", "Ag", "Ag", "Ag", "Ag", "Ag", "N", "N", "Al", "N", "N", "Al", "Al", "Al", "Ga", "Ga", "Ga", "N", "N", "Ga", "N", "N", "N", "N", "N", "Al", "Al", "N", "Al", "Al", "N", "N", "N", "N", "Ga", "Ga", "Ga", "Ga", "Al", "N", "Al", "N", "Al", "N", "Al", "N", "Ga", "N", "Ga", "N", "Ga", "N", "Ga", "N", "Al", "N", "Al", "N", "Al", "N", "Al", "N", "Ga", "N", "Ga", "N", "Ga", "N", "Ga", "N", "Al", "N", "Al", "N", "Al", "N", "Al", "N", "Ga", "N", "Ga", "N", "Ga", "N", "Ga", "N", "Al", "N", "Al", "N", "Al", "N", "Al", "N", "Ga", "N", "Ga", "N", "Ga", "N", "Ga", "N", "Al", "N", "Al", "N", "Al", "N", "Al", "N", "Ga", "N", "Ga", "N", "Ga", "N", "Ga", "N", "Al", "Al", "Al", "Al", "N", "N", "N", "N", "N", "N", "N", "Ga", "N", "Ga", "Ga", "Ga", "Al", "Al", "Al", "N", "Al", "N", "N", "N", "N", "Ga", "N", "Ga", "N", "N", "Ga", "Ga", "Ag", "Ag", "Ag", "Ag", "Ag", "Ag", "Ag", "Ag", "Ag", "Ag", "Ag", "Ag", "Ag", "Ag", "Ag", "Ag", "Ag", "Ag", "Ag", "Ag", "Ag", "Ag", "Ag", "Ag", "Ag", "Ag", "Ag", "Ag", "Ag", "Ag", "Ag", "Ag", "Ag", "Ag"], "cartesian_positions_angstrom": [[-3.218, -0.336, -16.068], [-8.346, -8.477, -16.019], [-3.877, -6.422, -16.016], [-5.772, -4.404, -15.985], [-1.446, -2.436, -15.919], [-5.084, -1.97, -14.838], [-5.739, -8.119, -14.794], [-7.653, -6.001, -14.679], [-3.878, -10.162, -14.553], [-3.24, -4.094, -14.343], [-7.615, -9.678, -13.552], [-5.207, -5.736, -13.474], [-2.679, -1.559, -13.446], [-3.219, -7.698, -13.417], [-6.818, -3.421, -13.294], [-6.316, -1.907, -11.399], [-6.266, -6.932, -11.319], [-6.284, -0.062, -11.33], [-3.14, -6.935, -11.316], [-3.14, -1.84, -11.262], [-3.164, -5.112, -11.262], [-3.152, -0.02, -11.182], [-6.304, -5.129, -11.154], [-7.847, -7.61, -10.52], [-4.743, -2.518, -10.518], [-4.713, -7.616, -10.492], [-4.692, -9.587, -10.458], [-7.887, -9.582, -10.427], [-1.566, -2.515, -10.458], [-1.603, -4.48, -10.416], [-4.712, -4.473, -10.405], [-4.726, -1.882, -8.639], [-7.861, -6.984, -8.636], [-4.711, -6.984, -8.622], [-1.56, 0.013, -8.613], [-4.728, 0.007, -8.602], [-1.568, -1.876, -8.611], [-4.712, -5.093, -8.589], [-7.876, -5.096, -8.591], [-6.288, -9.607, -7.724], [-6.294, -4.511, -7.712], [-3.145, -9.604, -7.707], [-3.147, -4.504, -7.7], [-3.152, -2.536, -7.732], [-6.289, -7.639, -7.732], [-3.139, -7.64, -7.728], [-6.287, -2.544, -7.722], [-3.145, -5.09, -5.892], [-3.144, -6.983, -5.9], [-6.292, -5.092, -5.897], [-6.291, -6.986, -5.902], [-3.146, -10.187, -5.896], [-6.29, -1.886, -5.898], [-6.29, -10.186, -5.903], [-3.147, -1.885, -5.903], [-4.718, -7.645, -4.994], [-4.718, -9.611, -4.994], [-7.864, -7.645, -4.994], [-7.864, -9.611, -4.994], [-1.573, -2.548, -4.994], [-1.573, -4.514, -4.994], [-4.718, -2.548, -4.994], [-4.718, -4.514, -4.994], [-1.573, -5.086, -3.178], [-7.864, -6.978, -3.178], [-4.718, -5.086, -3.178], [-4.718, -6.978, -3.178], [-7.864, -10.184, -3.178], [-4.718, -1.881, -3.178], [-4.718, -10.184, -3.178], [-1.573, -1.881, -3.178], [-3.145, -7.645, -2.27], [-3.145, -9.611, -2.27], [-6.291, -7.645, -2.27], [-6.291, -9.611, -2.27], [-6.291, -2.548, -2.27], [-6.291, -4.514, -2.27], [-3.145, -2.548, -2.27], [-3.145, -4.514, -2.27], [-6.291, -5.086, -0.454], [-6.291, -6.978, -0.454], [-3.145, -5.086, -0.454], [-3.145, -6.978, -0.454], [-6.291, -10.184, -0.454], [-3.145, -1.881, -0.454], [-3.145, -10.184, -0.454], [-6.291, -1.881, -0.454], [-7.864, -7.645, 0.454], [-7.864, -9.611, 0.454], [-4.718, -7.645, 0.454], [-4.718, -9.611, 0.454], [-4.718, -2.548, 0.454], [-4.718, -4.514, 0.454], [-1.573, -2.548, 0.454], [-1.573, -4.514, 0.454], [-4.718, -5.086, 2.27], [-4.718, -6.978, 2.27], [-1.573, -5.086, 2.27], [-7.864, -6.978, 2.27], [-4.718, -10.184, 2.27], [-1.573, -1.881, 2.27], [-7.864, -10.184, 2.27], [-4.718, -1.881, 2.27], [-6.291, -7.645, 3.178], [-6.291, -9.611, 3.178], [-3.145, -7.645, 3.178], [-3.145, -9.611, 3.178], [-3.145, -2.548, 3.178], [-3.145, -4.514, 3.178], [-6.291, -2.548, 3.178], [-6.291, -4.514, 3.178], [-3.145, -5.086, 4.994], [-3.145, -6.978, 4.994], [-6.291, -5.086, 4.994], [-6.291, -6.978, 4.994], [-3.145, -10.184, 4.994], [-6.291, -1.881, 4.994], [-6.291, -10.184, 4.994], [-3.145, -1.881, 4.994], [-4.719, -7.648, 5.898], [-4.716, -9.608, 5.89], [-7.862, -7.645, 5.908], [-7.865, -9.605, 5.893], [-1.57, -2.549, 5.906], [-1.572, -4.509, 5.89], [-4.72, -2.547, 5.902], [-4.718, -4.506, 5.888], [-1.567, 0.014, 7.708], [-7.861, -5.081, 7.707], [-4.717, -5.078, 7.705], [-4.72, 0.023, 7.715], [-4.715, -6.974, 7.713], [-4.72, -1.875, 7.72], [-1.564, -1.883, 7.73], [-7.857, -6.98, 7.734], [-6.282, -9.595, 8.578], [-3.144, -4.505, 8.58], [-6.29, -4.505, 8.589], [-3.15, -2.556, 8.61], [-3.15, -9.609, 8.607], [-3.155, -7.659, 8.614], [-6.271, -7.645, 8.631], [-6.278, -2.551, 8.638], [-3.138, 0.046, 10.409], [-6.291, -5.058, 10.433], [-3.145, -5.059, 10.422], [-3.151, -1.845, 10.434], [-0.007, 0.038, 10.472], [-3.174, -6.951, 10.442], [-6.246, -6.949, 10.482], [-6.27, -1.852, 10.493], [-7.849, -9.531, 11.165], [-7.858, -7.652, 11.208], [-4.714, -4.428, 11.164], [-1.577, -2.589, 11.253], [-1.576, -4.464, 11.208], [-4.734, -9.598, 11.276], [-4.692, -2.557, 11.353], [-4.705, -7.701, 11.42], [-2.076, -0.819, 13.165], [-4.878, -4.993, 13.285], [-7.461, -9.175, 13.376], [-2.873, -6.844, 13.424], [-1.631, -4.127, 13.556], [-4.072, -2.501, 14.126], [-4.757, -8.585, 14.45], [-6.056, -0.686, 14.624], [-6.694, -6.6, 14.53], [-3.465, -0.128, 15.786], [-1.721, -2.267, 15.685], [-5.973, -4.068, 15.71], [-4.118, -6.116, 15.803], [-8.53, -8.285, 15.847], [-7.852, -5.741, 17.058], [-4.117, -9.915, 17.099], [-3.497, -3.757, 17.138], [-5.984, -7.846, 17.142], [-5.356, -1.729, 17.172], [-7.233, -3.349, 18.407], [-3.421, -7.403, 18.368], [-2.813, -1.318, 18.413], [-5.347, -5.383, 18.419], [-7.864, -9.466, 18.451], [-6.579, -0.91, 19.798], [-2.781, -4.984, 19.77], [-5.276, -9.044, 19.716], [-4.68, -2.959, 19.767], [-7.194, -7.026, 19.774], [-2.765, -8.637, 21.082], [-2.163, -2.552, 21.072], [-4.636, -6.602, 21.036], [-3.992, -0.468, 21.006], [-6.525, -4.59, 21.062]]}}, {"contact_face": "(311)", "contact_strains_percent": [-3.1, -5.3], "area_angstrom2": 64.1, "formula": "Ag47Al36Ga36N72", "electron_barrier_eV": 2.27, "hole_barrier_eV": 1.92, "interface_energy_J_per_m2": 2.15, "rough_electron_barrier_at_the_opposite_face_eV": 1.93, "k_mesh": [4, 4, 1], "largest_force_eV_per_angstrom": 0.087, "relaxation_settled": true, "thickest_mixed_layer_angstrom": 0.0, "contact_atoms": 47, "contact_atoms_over_3.6_angstrom_from_the_semiconductors": 32, "structure_from_the_learned_potential": {"lattice_angstrom": [[-6.291, 0.0, 0.0], [-3.145, -10.195, 0.0], [-4.45, -4.273, 38.012]], "species": ["Ag", "Ag", "Ag", "Ag", "Ag", "Ag", "Ag", "Ag", "Ag", "Ag", "Ag", "Ag", "Ag", "Ag", "N", "N", "Al", "N", "N", "Al", "Al", "Al", "Ga", "Ga", "Ga", "N", "N", "N", "Ga", "N", "N", "N", "N", "Al", "Al", "Al", "N", "Al", "N", "N", "N", "N", "Ga", "Ga", "Ga", "Ga", "Al", "N", "Al", "N", "Al", "N", "Al", "N", "Ga", "N", "Ga", "N", "Ga", "N", "Ga", "N", "Al", "N", "Al", "N", "Al", "N", "Al", "N", "Ga", "N", "Ga", "N", "Ga", "N", "Ga", "N", "Al", "N", "Al", "N", "Al", "N", "Al", "N", "Ga", "N", "Ga", "N", "Ga", "N", "Ga", "N", "Al", "N", "Al", "N", "Al", "N", "Al", "N", "Ga", "N", "Ga", "N", "Ga", "N", "Ga", "N", "Al", "N", "Al", "N", "Al", "N", "Al", "N", "Ga", "N", "Ga", "N", "Ga", "N", "Ga", "N", "Al", "Al", "Al", "Al", "N", "N", "N", "N", "N", "N", "N", "N", "Ga", "Ga", "Ga", "Ga", "Al", "Al", "Al", "Al", "N", "N", "N", "N", "N", "N", "N", "Ga", "Ga", "Ga", "N", "Ga", "Ag", "Ag", "Ag", "Ag", "Ag", "Ag", "Ag", "Ag", "Ag", "Ag", "Ag", "Ag", "Ag", "Ag", "Ag", "Ag", "Ag", "Ag", "Ag", "Ag", "Ag", "Ag", "Ag", "Ag", "Ag", "Ag", "Ag", "Ag", "Ag", "Ag", "Ag", "Ag", "Ag"], "cartesian_positions_angstrom": [[-6.976, -5.669, -15.89], [-2.521, -3.527, -15.824], [-3.22, -9.797, -15.818], [-4.414, -1.497, -15.805], [-5.032, -7.688, -15.813], [-5.119, -3.998, -14.603], [-7.59, -8.262, -14.613], [-3.146, -5.988, -14.428], [-2.455, 0.032, -14.353], [-6.271, -1.372, -13.622], [-5.852, -6.488, -13.429], [-7.562, -4.198, -13.404], [-3.343, -2.38, -13.375], [-3.697, -8.5, -13.231], [-3.167, -7.034, -11.426], [-6.297, -1.892, -11.353], [-3.143, -5.19, -11.303], [-3.145, -1.855, -11.281], [-6.28, -6.974, -11.274], [-3.131, -0.044, -11.196], [-6.303, -0.068, -11.192], [-6.293, -5.152, -11.159], [-7.881, -7.644, -10.522], [-4.729, -2.549, -10.486], [-1.569, -2.546, -10.478], [-4.691, -4.51, -10.46], [-7.861, -9.603, -10.457], [-1.601, -4.511, -10.433], [-4.71, -7.632, -10.447], [-4.72, -9.594, -10.409], [-7.874, -6.999, -8.659], [-4.723, -1.896, -8.642], [-1.571, -1.898, -8.636], [-4.704, -5.098, -8.592], [-4.715, -0.006, -8.589], [-7.875, -5.112, -8.583], [-4.709, -6.985, -8.621], [-1.573, -0.011, -8.569], [-6.291, -4.52, -7.729], [-3.142, -9.616, -7.715], [-6.293, -9.611, -7.716], [-3.145, -4.513, -7.711], [-6.297, -7.642, -7.728], [-3.147, -2.549, -7.722], [-6.291, -2.552, -7.718], [-3.14, -7.65, -7.715], [-3.145, -5.091, -5.885], [-3.144, -6.984, -5.904], [-6.29, -5.092, -5.891], [-6.293, -6.985, -5.912], [-3.143, -10.19, -5.886], [-6.291, -1.888, -5.906], [-6.292, -10.188, -5.886], [-3.146, -1.885, -5.908], [-4.718, -7.645, -4.994], [-4.718, -9.611, -4.994], [-7.864, -7.645, -4.994], [-7.864, -9.611, -4.994], [-1.573, -2.548, -4.994], [-1.573, -4.514, -4.994], [-4.718, -2.548, -4.994], [-4.718, -4.514, -4.994], [-1.573, -5.086, -3.178], [-7.864, -6.978, -3.178], [-4.718, -5.086, -3.178], [-4.718, -6.978, -3.178], [-7.864, -10.184, -3.178], [-4.718, -1.881, -3.178], [-4.718, -10.184, -3.178], [-1.573, -1.881, -3.178], [-3.145, -7.645, -2.27], [-3.145, -9.611, -2.27], [-6.291, -7.645, -2.27], [-6.291, -9.611, -2.27], [-6.291, -2.548, -2.27], [-6.291, -4.514, -2.27], [-3.145, -2.548, -2.27], [-3.145, -4.514, -2.27], [-6.291, -5.086, -0.454], [-6.291, -6.978, -0.454], [-3.145, -5.086, -0.454], [-3.145, -6.978, -0.454], [-6.291, -10.184, -0.454], [-3.145, -1.881, -0.454], [-3.145, -10.184, -0.454], [-6.291, -1.881, -0.454], [-7.864, -7.645, 0.454], [-7.864, -9.611, 0.454], [-4.718, -7.645, 0.454], [-4.718, -9.611, 0.454], [-4.718, -2.548, 0.454], [-4.718, -4.514, 0.454], [-1.573, -2.548, 0.454], [-1.573, -4.514, 0.454], [-4.718, -5.086, 2.27], [-4.718, -6.978, 2.27], [-1.573, -5.086, 2.27], [-7.864, -6.978, 2.27], [-4.718, -10.184, 2.27], [-1.573, -1.881, 2.27], [-7.864, -10.184, 2.27], [-4.718, -1.881, 2.27], [-6.291, -7.645, 3.178], [-6.291, -9.611, 3.178], [-3.145, -7.645, 3.178], [-3.145, -9.611, 3.178], [-3.145, -2.548, 3.178], [-3.145, -4.514, 3.178], [-6.291, -2.548, 3.178], [-6.291, -4.514, 3.178], [-3.145, -5.086, 4.994], [-3.145, -6.978, 4.994], [-6.291, -5.086, 4.994], [-6.291, -6.978, 4.994], [-3.145, -10.184, 4.994], [-6.291, -1.881, 4.994], [-6.291, -10.184, 4.994], [-3.145, -1.881, 4.994], [-4.717, -7.646, 5.894], [-4.718, -9.608, 5.898], [-7.864, -7.643, 5.896], [-7.864, -9.605, 5.897], [-1.572, -2.547, 5.896], [-1.573, -4.51, 5.901], [-4.718, -2.547, 5.894], [-4.718, -4.509, 5.893], [-4.717, -5.084, 7.702], [-4.718, 0.016, 7.708], [-1.572, 0.015, 7.71], [-7.862, -5.078, 7.718], [-4.717, -1.878, 7.724], [-4.717, -6.98, 7.725], [-7.866, -6.974, 7.727], [-1.57, -1.881, 7.729], [-6.292, -9.609, 8.603], [-3.156, -4.514, 8.606], [-6.279, -4.509, 8.605], [-3.145, -9.608, 8.608], [-6.293, -7.656, 8.601], [-3.145, -2.56, 8.604], [-6.286, -2.554, 8.612], [-3.144, -7.652, 8.613], [-3.152, 0.033, 10.437], [-6.285, 0.03, 10.443], [-6.27, -5.064, 10.441], [-3.163, -5.063, 10.446], [-6.292, -6.952, 10.451], [-3.148, -1.857, 10.457], [-6.275, -1.857, 10.476], [-3.153, -6.953, 10.481], [-1.571, -4.457, 11.16], [-7.863, -9.559, 11.238], [-4.721, -9.578, 11.232], [-4.722, -7.698, 11.255], [-1.557, -2.576, 11.286], [-4.714, -2.606, 11.286], [-4.718, -4.487, 11.316], [-7.873, -7.67, 11.31], [-1.566, -4.925, 13.305], [-4.77, 0.032, 13.405], [-3.019, -2.206, 13.471], [-4.736, -9.865, 13.481], [-6.329, -7.386, 13.464], [-4.683, -4.939, 13.664], [-6.547, -2.346, 14.038], [-2.785, -7.404, 14.142], [-2.516, -3.803, 15.655], [-6.876, -5.802, 15.684], [-3.152, -9.927, 15.715], [-4.409, -1.701, 15.715], [-5.004, -7.891, 15.738], [-6.943, -2.178, 16.966], [-7.562, -8.282, 16.893], [-5.031, -4.192, 16.846], [-2.525, -0.126, 16.903], [-3.144, -6.225, 16.91], [-7.569, -4.61, 18.25], [-5.04, -0.512, 18.283], [-5.68, -6.631, 18.25], [-3.181, -2.574, 18.238], [-3.792, -8.674, 18.276], [-8.217, -7.049, 19.556], [-5.702, -2.984, 19.554], [-6.32, -9.076, 19.584], [-3.816, -5.011, 19.558], [-1.305, -0.939, 19.541], [-8.854, -9.505, 20.867], [-6.358, -5.424, 20.87], [-3.852, -1.383, 20.889], [-4.451, -7.421, 20.903], [-1.928, -3.387, 20.838]]}, "structure_relaxed_in_r2scan": {"lattice_angstrom": [[-6.291, 0.0, 0.0], [-3.145, -10.195, 0.0], [-4.454, -4.358, 38.084]], "species": ["Ag", "Ag", "Ag", "Ag", "Ag", "Ag", "Ag", "Ag", "Ag", "Ag", "Ag", "Ag", "Ag", "Ag", "N", "N", "Al", "N", "N", "Al", "Al", "Al", "Ga", "Ga", "Ga", "N", "N", "N", "Ga", "N", "N", "N", "N", "Al", "Al", "Al", "N", "Al", "N", "N", "N", "N", "Ga", "Ga", "Ga", "Ga", "Al", "N", "Al", "N", "Al", "N", "Al", "N", "Ga", "N", "Ga", "N", "Ga", "N", "Ga", "N", "Al", "N", "Al", "N", "Al", "N", "Al", "N", "Ga", "N", "Ga", "N", "Ga", "N", "Ga", "N", "Al", "N", "Al", "N", "Al", "N", "Al", "N", "Ga", "N", "Ga", "N", "Ga", "N", "Ga", "N", "Al", "N", "Al", "N", "Al", "N", "Al", "N", "Ga", "N", "Ga", "N", "Ga", "N", "Ga", "N", "Al", "N", "Al", "N", "Al", "N", "Al", "N", "Ga", "N", "Ga", "N", "Ga", "N", "Ga", "N", "Al", "Al", "Al", "Al", "N", "N", "N", "N", "N", "N", "N", "N", "Ga", "Ga", "Ga", "Ga", "Al", "Al", "Al", "Al", "N", "N", "N", "N", "N", "N", "N", "Ga", "Ga", "Ga", "N", "Ga", "Ag", "Ag", "Ag", "Ag", "Ag", "Ag", "Ag", "Ag", "Ag", "Ag", "Ag", "Ag", "Ag", "Ag", "Ag", "Ag", "Ag", "Ag", "Ag", "Ag", "Ag", "Ag", "Ag", "Ag", "Ag", "Ag", "Ag", "Ag", "Ag", "Ag", "Ag", "Ag", "Ag"], "cartesian_positions_angstrom": [[-6.971, -5.654, -15.919], [-2.547, -3.51, -15.867], [-3.267, -9.808, -15.793], [-4.408, -1.453, -15.803], [-5.036, -7.688, -15.857], [-5.126, -3.983, -14.603], [-7.616, -8.254, -14.658], [-3.17, -5.966, -14.449], [-2.484, 0.085, -14.261], [-6.326, -1.43, -13.632], [-5.869, -6.517, -13.456], [-7.57, -4.222, -13.451], [-3.308, -2.392, -13.385], [-3.653, -8.48, -13.227], [-3.166, -7.014, -11.394], [-6.298, -1.861, -11.323], [-3.134, -5.167, -11.336], [-3.145, -1.837, -11.273], [-6.276, -6.951, -11.269], [-3.124, -0.023, -11.232], [-6.306, -0.036, -11.218], [-6.296, -5.128, -11.186], [-7.876, -7.627, -10.525], [-4.727, -2.533, -10.493], [-1.57, -2.533, -10.48], [-4.69, -4.497, -10.458], [-7.856, -9.589, -10.457], [-1.599, -4.5, -10.418], [-4.711, -7.62, -10.45], [-4.723, -9.585, -10.395], [-7.87, -6.992, -8.644], [-4.721, -1.89, -8.63], [-1.572, -1.891, -8.62], [-4.705, -5.09, -8.612], [-4.714, 0.002, -8.611], [-7.873, -5.103, -8.597], [-4.71, -6.978, -8.609], [-1.575, -0.004, -8.583], [-6.288, -4.517, -7.722], [-3.14, -9.613, -7.713], [-6.295, -9.609, -7.709], [-3.145, -4.511, -7.706], [-6.295, -7.641, -7.732], [-3.147, -2.547, -7.726], [-6.29, -2.55, -7.725], [-3.14, -7.647, -7.722], [-3.146, -5.092, -5.894], [-3.144, -6.986, -5.9], [-6.29, -5.092, -5.901], [-6.292, -6.986, -5.906], [-3.143, -10.19, -5.896], [-6.29, -1.889, -5.902], [-6.293, -10.188, -5.895], [-3.146, -1.887, -5.903], [-4.718, -7.645, -4.994], [-4.718, -9.611, -4.994], [-7.864, -7.645, -4.994], [-7.864, -9.611, -4.994], [-1.573, -2.548, -4.994], [-1.573, -4.514, -4.994], [-4.718, -2.548, -4.994], [-4.718, -4.514, -4.994], [-1.573, -5.086, -3.178], [-7.864, -6.978, -3.178], [-4.718, -5.086, -3.178], [-4.718, -6.978, -3.178], [-7.864, -10.184, -3.178], [-4.718, -1.881, -3.178], [-4.718, -10.184, -3.178], [-1.573, -1.881, -3.178], [-3.145, -7.645, -2.27], [-3.145, -9.611, -2.27], [-6.291, -7.645, -2.27], [-6.291, -9.611, -2.27], [-6.291, -2.548, -2.27], [-6.291, -4.514, -2.27], [-3.145, -2.548, -2.27], [-3.145, -4.514, -2.27], [-6.291, -5.086, -0.454], [-6.291, -6.978, -0.454], [-3.145, -5.086, -0.454], [-3.145, -6.978, -0.454], [-6.291, -10.184, -0.454], [-3.145, -1.881, -0.454], [-3.145, -10.184, -0.454], [-6.291, -1.881, -0.454], [-7.864, -7.645, 0.454], [-7.864, -9.611, 0.454], [-4.718, -7.645, 0.454], [-4.718, -9.611, 0.454], [-4.718, -2.548, 0.454], [-4.718, -4.514, 0.454], [-1.573, -2.548, 0.454], [-1.573, -4.514, 0.454], [-4.718, -5.086, 2.27], [-4.718, -6.978, 2.27], [-1.573, -5.086, 2.27], [-7.864, -6.978, 2.27], [-4.718, -10.184, 2.27], [-1.573, -1.881, 2.27], [-7.864, -10.184, 2.27], [-4.718, -1.881, 2.27], [-6.291, -7.645, 3.178], [-6.291, -9.611, 3.178], [-3.145, -7.645, 3.178], [-3.145, -9.611, 3.178], [-3.145, -2.548, 3.178], [-3.145, -4.514, 3.178], [-6.291, -2.548, 3.178], [-6.291, -4.514, 3.178], [-3.145, -5.086, 4.994], [-3.145, -6.978, 4.994], [-6.291, -5.086, 4.994], [-6.291, -6.978, 4.994], [-3.145, -10.184, 4.994], [-6.291, -1.881, 4.994], [-6.291, -10.184, 4.994], [-3.145, -1.881, 4.994], [-4.717, -7.646, 5.905], [-4.718, -9.606, 5.889], [-7.865, -7.642, 5.906], [-7.864, -9.603, 5.887], [-1.572, -2.548, 5.907], [-1.573, -4.508, 5.895], [-4.719, -2.548, 5.903], [-4.718, -4.507, 5.887], [-4.718, -5.079, 7.704], [-4.719, 0.022, 7.705], [-1.572, 0.021, 7.71], [-7.863, -5.072, 7.722], [-4.718, -1.874, 7.72], [-4.717, -6.976, 7.724], [-7.867, -6.97, 7.726], [-1.568, -1.878, 7.728], [-6.294, -9.596, 8.58], [-3.156, -4.502, 8.593], [-6.279, -4.497, 8.591], [-3.144, -9.595, 8.588], [-6.295, -7.646, 8.62], [-3.147, -2.552, 8.62], [-6.283, -2.548, 8.631], [-3.144, -7.643, 8.633], [-3.154, 0.048, 10.422], [-6.284, 0.047, 10.429], [-6.269, -5.048, 10.439], [-3.164, -5.046, 10.445], [-6.293, -6.936, 10.446], [-3.147, -1.842, 10.445], [-6.268, -1.842, 10.473], [-3.153, -6.937, 10.477], [-1.569, -4.432, 11.132], [-7.864, -9.528, 11.2], [-4.722, -9.554, 11.178], [-4.723, -7.676, 11.286], [-1.558, -2.555, 11.303], [-4.706, -2.57, 11.338], [-4.718, -4.455, 11.289], [-7.874, -7.641, 11.354], [-1.568, -4.901, 13.294], [-4.775, -0.014, 13.352], [-2.983, -2.175, 13.49], [-4.713, -9.786, 13.438], [-6.292, -7.346, 13.472], [-4.687, -4.816, 13.692], [-6.522, -2.298, 13.961], [-2.796, -7.392, 14.036], [-2.498, -3.818, 15.671], [-6.898, -5.838, 15.684], [-3.135, -9.937, 15.693], [-4.412, -1.722, 15.704], [-4.971, -7.91, 15.731], [-6.926, -2.202, 16.978], [-7.549, -8.311, 16.925], [-5.027, -4.233, 16.838], [-2.513, -0.15, 16.94], [-3.139, -6.256, 16.953], [-7.574, -4.639, 18.263], [-5.045, -0.547, 18.29], [-5.688, -6.67, 18.252], [-3.198, -2.606, 18.235], [-3.8, -8.707, 18.293], [-8.23, -7.09, 19.593], [-5.705, -3.032, 19.596], [-6.322, -9.115, 19.647], [-3.832, -5.054, 19.605], [-1.319, -0.986, 19.566], [-8.875, -9.558, 20.878], [-6.381, -5.476, 20.892], [-3.867, -1.432, 20.93], [-4.458, -7.468, 20.967], [-1.955, -3.445, 20.855]]}}], "run_times": ["structure search with the learned potential PET-MAD, 2 runs (191 to 193 atoms): 565 to 787 s each on 16 vCPUs (AMD EPYC, Intel Xeon).", "r²SCAN relaxation in our DFT code, 2 runs (191 to 193 atoms): 363 to 540 s each on 16 vCPUs (Intel Xeon).", "r²SCAN single point in our DFT code (193 atoms): 1,235 s on 16 vCPUs (AMD EPYC).", "r²SCAN single point in our DFT code (191 atoms): 409 s on 16 vCPUs (Intel Xeon)."]}